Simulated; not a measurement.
{"formula": "Ti4Ni2N", "space_group": "Fd-3m", "property": "orbital make-up of the electronic states", "method": {"name": "r²SCAN, with Löwdin's projections of the states", "program": "our DFT code", "known_error": "In our tests on 61 crystals, our DFT code and VASP agreed within 0.05 eV on a centre and 1 point on a share nine times in ten, but another choice of orbitals often changes a share by 10 to 60% of itself, and typically moves a centre by 0.1 eV, or by 0.3 for an early metal's d and 0.7 for a metal's p."}, "notes": ["Our DFT code projects the states on free atoms' orbitals, made orthogonal by Löwdin's method, and our own script averages over energy, so counts and shares are approximate.", "A shell's centre is the mean energy of the middle 80% of its filled states, over all its element's atoms, and its marks are the means around their 10% and 90% points. Its count includes its share of the bonds, so a formally empty shell has one too.", "What a shell has below the lowest energy that is counted, as in the 2s bands of N, O and F, is left out, so its count can be short.", "Energies are from the Fermi level, and states are counted down to −12 eV. A shell may have gaps between its marks, so its centre is a mean and needn't be a level. Weight in a distant band can pull a mark far out, and the centre too.", "Densities of states are of both spins, and are converged to about 5%, except beside narrow peaks and in dips. Those at the Fermi level are averaged over about 0.1 eV, so beside a steep edge they take in its tail.", "The rest of the states lies in shells that aren't named, such as most elements' outer s, or in no orbital, as between the atoms. Most metals' empty p shells aren't projected on, so their neighbours' counts and shares take in part of that weight."], "values": {"filled_shells": {"Ti 3d": {"electrons_per_atom": 2.8, "centre_eV": -2.13, "lower_mark_eV": -4.9, "upper_mark_eV": -0.3}, "Ni 3d": {"electrons_per_atom": 8.8, "centre_eV": -2.58, "lower_mark_eV": -3.5, "upper_mark_eV": -1.5}, "N 2p": {"electrons_per_atom": 4.2, "centre_eV": -5.18, "lower_mark_eV": -6.3, "upper_mark_eV": -3.4}}, "states_at_the_fermi_level_per_eV_per_atom": 0.79, "mean_states_per_eV_per_atom_in_ranges_from_the_fermi_level": {"−1.5 to 0 eV": 0.72, "−0.3 to 0 eV": 0.73, "0 to 0.3 eV": 1.28, "0 to 1.5 eV": 0.79}, "shares_at_the_fermi_level_percent": {"Ti 3d": 71, "Ni 3d": 20, "the rest": 9}, "states_at_the_fermi_level_per_eV_per_atom_of_its_element": {"Ti 3d": 0.98, "Ni 3d": 0.54, "N 2p": 0.02}}, "structure": {"origin_choice": 2, "cell": {"a": 11.252}, "sites": [["Ti", "16c", 0, 0, 0], ["Ti", "48f", 0.4421, 0.125, 0.125], ["Ni", "32e", 0.212, 0.212, 0.212], ["N", "16d", 0.5, 0.5, 0.5]], "relaxed_in": "r²SCAN", "starting_structure": "a calculated one from the Alexandria database"}, "ground_state": {"method": "r²SCAN", "program": "our DFT code", "energy_above_hull_meV_per_atom": 0, "magnetic_order": "none"}, "notes_on_the_results": {"notes": ["Within 1.5 eV of the Fermi level the density of states, per eV and atom and averaged over about 0.1 eV, is highest (1.43) at +0.20 eV. It stays above half of that from −0.23 to +0.58 eV. Within 1.5 eV of the Fermi level it is lowest (0.36) at −0.80 eV."]}, "run_times": {"this_property": ["Our DFT code, r²SCAN single point with density of states (28 atoms, 6×6×6 k-mesh, 10×10×10 k-mesh for the density of states): 31 s on 16 vCPUs (AMD EPYC)."]}}